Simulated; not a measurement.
{"formula": "Sr2Zn3(PO4)2(TeO3)2", "space_group": "P2_1/c", "property": "Seebeck coefficient against doping and temperature", "of": {"carriers": "electrons"}, "method": {"name": "Boltzmann equation at a constant relaxation time, on HSE06's bands with spin–orbit coupling, as our own script fitted them to its levels and r²SCAN's", "program": "The DFT code and BoltzTraP2 26.3.1", "known_error": "In our only tests with gaps over 1 eV in r²SCAN, on three oxides and TiCoSb, whose gaps reach 2.2 eV, it fell short of all 14 measured coefficients, typically by a third. Our checks add no k-points between the lines that a note describes, so a value can occasionally be off by several times what they show, above all where many bands cross near an edge, as in a supercell."}, "notes": ["Each mass is that of one parabolic band with as many electrons and the same conductivity or Seebeck coefficient.", "The values without an axis are for grains of all orientations side by side. In so low a symmetry the axes are the conductivity's principal ones, which are found anew at each doping and temperature.", "While one sign of carrier conducts, the coefficient depends on how the relaxation time changes with energy, and not on its length. The second set of values has scattering in proportion to the density of states, which in doped crystals missed measurements by more, nearly always falling short, and sometimes had the wrong sign.", "The highest power factor is sought among the dopings of 10¹⁷ to 10²¹ per cm³ that give the coefficient the carriers' own sign, and leave the Fermi level within 0.5 eV of the gap.", "Doping only moves the Fermi level in the static crystal's bands, which is crude at 10²¹ per cm³. Phonon drag and polarons are left out, and whether the crystal can be so doped or so heated isn't calculated.", "The remaining notes are on the crystal's structure and ground state.", "The gap in r²SCAN is typically 20 to 30% too narrow, by our tests."], "structure": {"cell": {"a": 5.232, "b": 7.83, "c": 15.321, "beta": 90.85}, "sites": [["Sr", "4e", 0.4998, 0.0487, 0.7984], ["Zn", "2a", 0, 0, 0], ["Zn", "4e", 0.0111, 0.1128, 0.3827], ["P", "4e", 0.0476, 0.2389, 0.1932], ["Te", "4e", 0.4901, 0.2284, 0.5087], ["O", "4e", 0.1147, 0.1097, 0.1216], ["O", "4e", 0.1596, 0.0842, 0.67], ["O", "4e", 0.2035, 0.1844, 0.2767], ["O", "4e", 0.2381, 0.7426, 0.2888], ["O", "4e", 0.2482, 0.7357, 0.5735], ["O", "4e", 0.2921, 0.0486, 0.4595], ["O", "4e", 0.2937, 0.1031, 0.9467]], "relaxed_in": "r²SCAN", "starting_structure": "a measured one from the Crystallography Open Database"}, "values": {"net_doping_per_cm3": [1e+18, 1e+19, 1e+20, 1e+21], "seebeck_coefficient_microvolt_per_K": {"300 K": [-545, -348, -164, -47], "600 K": [-636, -438, -245, -85], "900 K": [-686, -488, -292, -110]}, "seebeck_coefficient_with_scattering_by_density_of_states_microvolt_per_K": {"300 K": [-496, -299, -118, -5], "600 K": [-578, -380, -187, -28], "900 K": [-627, -429, -233, -55]}, "seebeck_coefficient_by_axis_microvolt_per_K": {"best conducting": {"300 K": [-547, -350, -167, -54], "600 K": [-644, -446, -254, -97], "900 K": [-697, -499, -304, -123]}, "second": {"300 K": [-537, -339, -152, -55], "600 K": [-611, -413, -218, -91], "900 K": [-652, -453, -256, -112]}, "third": {"300 K": [-556, -359, -175, null], "600 K": [-651, -453, -260, null], "900 K": [-696, -498, -300, null]}}, "conductivity_over_relaxation_time_1e18_per_ohm_m_s": {"300 K": [0.019, 0.18, 1.8, 12], "600 K": [0.016, 0.15, 1.5, 11], "900 K": [0.013, 0.12, 1.2, 9.3]}, "conductivity_over_relaxation_time_by_axis_1e18_per_ohm_m_s": {"best conducting": {"300 K": [0.027, 0.27, 2.6, 20], "600 K": [0.024, 0.24, 2.3, 18], "900 K": [0.02, 0.2, 2.0, 16]}, "second": {"300 K": [0.018, 0.18, 1.7, 9.1], "600 K": [0.013, 0.13, 1.2, 8.0], "900 K": [0.0093, 0.092, 0.87, 6.6]}, "third": {"300 K": [0.01, 0.1, 1.0, null], "600 K": [0.0096, 0.096, 0.95, null], "900 K": [0.0083, 0.082, 0.81, null]}}, "fermi_level_above_the_conduction_band_bottom_eV": {"300 K": [-0.1, -0.04, 0.04, 0.2], "600 K": [-0.26, -0.14, -0.01, 0.18], "900 K": [-0.45, -0.27, -0.08, 0.15]}, "conductivity_mass_in_electron_masses": {"300 K": [1.5, 1.5, 1.6, 2.3], "600 K": [1.8, 1.8, 1.9, 2.6], "900 K": [2.2, 2.3, 2.3, 3.0]}, "seebeck_mass_in_electron_masses": {"300 K": [1.5, 1.5, 1.5, 1.6], "600 K": [1.5, 1.5, 1.5, 1.5], "900 K": [1.5, 1.5, 1.5, 1.3]}, "highest_power_factor_over_relaxation_time_1e10_W_per_m_K2_s": {"300 K": 4.8, "600 K": 11, "900 K": 14}, "doping_at_that_power_factor_per_cm3": {"300 K": 1e+20, "600 K": 3e+20, "900 K": 4e+20}, "seebeck_coefficient_at_that_power_factor_microvolt_per_K": {"300 K": -145, "600 K": -160, "900 K": -176}, "gap_of_these_bands_eV": 5.34}, "ground_state": {"method": "r²SCAN", "program": "dft", "energy_above_hull_meV_per_atom": 0, "magnetic_order": "none"}, "notes_on_the_results": {"notes": ["The bands are r²SCAN's, corrected by a fit to HSE06's own levels at 47 k-points. Near the edges the fit misses a point that is left out of it by about 7 meV, on average.", "The bands have a gap of 5.34 eV, against a gap of 4.40 eV in r²SCAN with spin–orbit coupling.", "The sums count the calculated bands' states within 1.2 eV of the band edges, with BoltzTraP2's limit on the Fermi function's argument (fd._FD_XMAX) set to 60. For the second set, our script finds the mean squared velocity at each energy in bins of 0.005 meV, on up to eight randomly shifted k-meshes.", "BoltzTraP2 interpolated the bands from 417 k-points that symmetry leaves distinct, and misses further points near the edges by about 2 meV. The crystal's lattice planes lie up to 15.3 Å apart, so each k-point near a band edge was put on a line of 16 across the zone, at right angles to those planes. As a check, the sums were repeated with lines of half as many, and with a Fourier series that is smoother from one line to the next, each time with other random shifts. That changes the given tables of Seebeck coefficients and conductivities by 5% or less, with a coefficient's size taken as at least 86 μV/K and at most 500. Any that it changes by over 5%, or doesn't give, is null, as is an axis's coefficient wherever its conductivity is. So is any mass or power factor that rests on one, or itself changes by over 10%, or whose best doping isn't settled."]}, "run_times": {"this_property": ["r²SCAN+SOC single point with band energies, 7 runs (46 atoms, 16 k-points): from 25 s (bands at 4 k-points) to 2.9 min (bands at 34 k-points) on 16 vCPUs, summing to 11 min.", "Gaussian-process model of a hybrid's correction to the bands, 4 runs: 1 to 3 s each on 4 vCPUs (AMD EPYC), summing to 8 s.", "HSE06+SOC single point with band energies, 7 runs (46 atoms, 8 k-points, bands at 6 k-points, light settings): 16 to 27 min each on 8 vCPUs (Intel Xeon), summing to 2.5 h.", "r²SCAN+SOC single point with band energies, 8 runs (46 atoms, 16 k-points): from 3.7 min (bands at 41 k-points) to 5.4 min (bands at 42 k-points) on 16 vCPUs (Intel Xeon), summing to 35 min.", "BoltzTraP2, band interpolation and Boltzmann transport, 3 runs (46 atoms, 30 bands): from 40 s to 63 s (both of those: 417 irreducible k-points) on 4 vCPUs, summing to 2.5 min.", "Together these used 33 vCPU-hours."]}}